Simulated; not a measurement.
{"formula": "CePu2O4", "space_group": "Fd-3m", "property": "electric field gradients and quadrupole couplings", "method": {"name": "r²SCAN+U (U = 1 eV on Ce and 1 eV on Pu)", "program": "dft", "known_error": "In our tests on 74 crystals, none a known magnet or with a U, 83 quadrupole couplings lay typically 10% from the measured ones, but small ones can be far off, and in four salts with nearly degenerate d orbitals Fe's Mössbauer splittings were mostly 1.6 to 3 times too large."}, "notes": ["The gradients are for atoms at rest. Vzz is the tensor's principal value of largest size. A coupling is the size of eQVzz/h, for the isotope's tabulated quadrupole moment Q (Stone, IAEA, INDC(NDS)-0833, 2021).", "Spin–orbit coupling is left out, which can move the gradients at and beside Ce and Pu. In our tests it moved some heavy elements' by next to nothing, and Bi's in Bi₂Se₃ by over half.", "The remaining notes are on the crystal's structure and ground state.", "r²SCAN+U can choose the wrong magnetic order, or give one to a crystal that really has none."], "caution": "The crystal's structure or ground state is in some doubt; see the notes after the results.", "values": {"sites": {"Ce": {"Vzz_1e21_V_per_m2": null}, "Pu": {"Vzz_1e21_V_per_m2": null}, "O": {"Vzz_1e21_V_per_m2": -0.44, "asymmetry": 0.31, "isotope": "17O", "quadrupole_coupling_size_MHz": 0.271, "highest_NQR_line_MHz": 0.08}}}, "structure": {"origin_choice": 2, "cell": {"a": 10.03}, "sites": [["Ce", "8a", 0.125, 0.125, 0.125], ["Pu", "16d", 0.5, 0.5, 0.5], ["O", "32e", 0.2609, 0.2609, 0.2609]], "relaxed_in": "r²SCAN+U (U = 1 eV on Ce and 1 eV on Pu)", "starting_structure": "a calculated one from the Open Quantum Materials Database"}, "ground_state": {"method": "r²SCAN+U", "program": "dft", "energy_above_hull_meV_per_atom": 145, "magnetic_order": "ferromagnetic"}, "notes_on_the_results": {"notes": ["In 10²¹ V/m², Vzz comes out as −1.94 (asymmetry 0.63) at Ce and +12.6 (asymmetry 0.06) at Pu. That isn't given as a value, since the f shell may be partly filled, and this calculation can't be relied on for which of its orbitals are filled.", "By Löwdin's projections, O's p orbital along the axis of Vzz holds 1.61 electrons, and the two across it 1.63 each on average. These counts move charge from anions to cations, so they compare only between sites with like neighbours, and to about 0.03 electron. In our tests an imbalance of under 0.2 electron followed the gradient poorly.", "The gradients are those of the magnetic state, whose order, uneven filling of the orbitals or slight distortion can give a site a gradient or an asymmetry that the structure's symmetry forbids. Where it makes a site's atoms differ, the largest is given. Vzz runs from −0.44 to +0.31 at O and from −10.1 to +12.6 at Pu. An NQR line leaves out the hyperfine field of that order, which would split it.", "The remaining notes are on the crystal's structure and ground state.", "The lowest calculated mixture of competing phases rests on the fitted energy of Pu, with which that metal's compounds can be off by 1 eV for each of its atoms. Alloys and other metal-rich compounds of Pu are left out in r²SCAN+U, and one of them might lower the mixture.", "The ground state's moments on plutonium are the spins alone, without the orbital moments that spin–orbit coupling brings. The real moments on plutonium, and their order, may be quite different, or they may vanish.", "An order of the f orbitals strains the crystal by up to 0.3% and shifts atoms by up to 0.04 Å, which is averaged out in the structure that is given.", "The electrons with a U may settle in several states, and this is the lowest that a search found in this cell.", "The crystal comes out as a metal with its U, which suits insulators: a U favours moments, and an order of charges or orbitals that would open a gap can be missed."]}, "run_times": {"this_property": ["r²SCAN+U single point with electric field gradients, 2 runs (14 atoms, spin-polarised): 5.1 min (7×7×7 k-mesh) and 7.6 min (9×9×9 k-mesh) on 16 vCPUs (Intel Xeon).", "r²SCAN+U single point (14 atoms, 7×7×7 k-mesh, spin-polarised): 3.5 min on 16 vCPUs (Intel Xeon).", "Together these used 4.3 vCPU-hours."]}}